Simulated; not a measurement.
{"formula": "TlPbMnBr5", "space_group": "C2/c", "property": "relaxed structure and formation energy", "method": {"name": "r²SCAN+U+rVV10 (U = 1.7 eV on Mn)", "program": "dft", "known_error": "On oxides and halides with a U in our tests, it missed measured formation enthalpies by 0.03 eV per atom and volumes by 2% on average. Its competing phases and elements may have used any of our builds. Put on one zero, their energies agreed within 0.13 meV per atom in nine of ten, but about one magnetic run in fifty ended in another state."}, "notes": ["A learned potential took the relaxation's first steps, and DFT finished it. No distortion of lower symmetry was looked for, except any that an order of spins or orbitals brings, so the crystal may be unstable against one.", "The values with spin–orbit coupling rest on a further run, with no atom moved and the spins started along c. All the others leave it out. In our tests on four compounds of Pb, formation energies lay 0.12 eV per atom below measured enthalpies on average without the coupling, and 0.03 below with it.", "The hull is built from a list of measured and predicted phases of these elements, in the same method. Most of those were relaxed by a learned potential and then loosely by DFT, which in a few left the potential's cell as it was.", "The energies of the metals with a U, and of O₂, F₂ and Cl₂, each have a shift that is fitted to measured formation enthalpies.", "A label such as Br1 counts that element's sites, in the structure's order.", "The formation energy is relative to hcp Tl, fcc Pb, Mn's fitted energy and solid Br₂.", "Our list of phases has no other structure of this formula, so none was compared.", "In our tests on five chlorides and bromides, the gap in r²SCAN with a U was up to 1.5 eV too narrow.", "With spin–orbit coupling a gap in r²SCAN+U+rVV10 is usually too narrow, so it needn't be nearer the real one than the gap without.", "r²SCAN+U+rVV10 can choose the wrong magnetic order, or give one to a crystal that really has none."], "structure": {"cell": {"a": 9.384, "b": 12.822, "c": 10.199, "beta": 112.67}, "sites": [["Tl", "4e", 0, 0.3587, 0.25], ["Pb", "4a", 0, 0, 0], ["Mn", "4e", 0, 0.6811, 0.25], ["Br", "4e", 0, 0.1105, 0.25], ["Br", "8f", 0.1358, 0.2097, 0.63], ["Br", "8f", 0.1718, 0.4297, 0.956]], "relaxed_in": "r²SCAN+U+rVV10 (U = 1.7 eV on Mn)", "before_relaxation": {"source": "a calculated one from the Alexandria database", "space_group": "C2/c", "cell": {"a": 9.703, "b": 12.954, "c": 10.733, "beta": 114.1}, "sites": [["Tl", "4e", 0, 0.3495, 0.25], ["Pb", "4a", 0, 0, 0], ["Mn", "4e", 0, 0.6831, 0.25], ["Br", "4e", 0, 0.0995, 0.25], ["Br", "8f", 0.1276, 0.2101, 0.6336], ["Br", "8f", 0.1708, 0.4338, 0.9361]]}}, "values": {"formation_energy_eV_per_atom": -1.037, "energy_above_hull_meV_per_atom": 86, "band_gap_eV": 3.5, "gap_is_direct": false, "least_direct_gap_eV": 3.64, "density_g_per_cm3": 5.08, "volume_Å3_per_atom": 35.38, "magnetic_order": "antiferromagnetic", "kind_of_order_is_decided_in_this_method": true, "net_moment_μB_per_formula_unit": 0.0, "formation_energy_with_spin_orbit_eV_per_atom": -0.978, "band_gap_with_spin_orbit_eV": 2.97, "dimensions_of_bonding": 3, "is_polar": false, "nearest_neighbours_Å": {"Mn–Br": 2.51, "Pb–Br": 2.92, "Tl–Br": 3.18}, "neighbours": {"Tl": "5 Br (1 at 3.18, 2 at 3.27 and 2 at 3.43 Å) [4 more Br at 4.02 to 4.06 Å]", "Pb": "6 Br (2 at 2.92, 2 at 3.05 and 2 at 3.07 Å) [PbBr₆ octahedron, angles 79 to 101°]", "Mn": "4 Br (2 at 2.51 and 2 at 2.53 Å) [MnBr₄ tetrahedron, angles 101 to 116°]", "Br1": "2 Pb at 2.92 Å and 1 Tl at 3.18 Å", "Br2": "1 Mn at 2.51 Å, 1 Pb at 3.05 Å and 1 Tl at 3.27 Å", "Br3": "1 Mn at 2.53 Å, 1 Pb at 3.07 Å and 1 Tl at 3.43 Å"}, "lowest_mixture_of_other_formulas": [{"formula": "TlPb2Br5", "space_group": "P2_1/c", "share_of_atoms": 0.5, "formation_energy_eV_per_atom": -1.051, "structure_is_from": "the Materials Project"}, {"formula": "TlMnBr3", "space_group": "Pnma", "share_of_atoms": 0.312, "formation_energy_eV_per_atom": -1.159, "structure_is_by_analogy": true}, {"formula": "MnBr2", "space_group": "P-3m1", "share_of_atoms": 0.188, "formation_energy_eV_per_atom": -1.259, "structure_is_from": "the Materials Project"}], "energy_above_that_mixture_meV_per_atom": 86}, "notes_on_the_results": {"notes": ["Through its 5 Br, Tl shares edges with 2 Pb and 1 Mn, and corners with 2 Pb and 2 Mn. Through its 6 Br, Pb shares edges with 2 Tl, and corners with 2 Tl, 2 Pb (Pb–Br–Pb 122°) and 4 Mn. Through its 4 Br, Mn shares an edge with 1 Tl, and corners with 2 Tl and 4 Pb.", "Occupations of the d shells' natural orbitals, out of 1 for each spin, with U = 1.7 eV on Mn: Mn, majority 1.00 × 3, 0.99 × 2 and minority 0.08, 0.07, 0.06, 0.04, 0.03.", "The band gap is indirect, from a point near k = (0.17, 1, 0.08) to the zone-boundary point k = (0.5, 0.5, −0.5). The least direct gap lies at a point near k = (0.33, 0.32, −0.17). Here k is in the reciprocal axes of the conventional cell."]}, "run_times": {"relaxation_and_ground_state": ["The learned potential PET-OMat, first guess at the structure, which DFT may not use (16 atoms): 6 s on 4 vCPUs (AMD EPYC).", "r²SCAN+U+rVV10 single point, 9 runs (spin-polarised): from 7 s (16 atoms, 18 k-points) to 38 s (32 atoms, 8 k-points, light settings) on 16 vCPUs (Intel Xeon), summing to 2.8 min.", "r²SCAN+U+rVV10 single point, 4 runs (16 atoms, 16 k-points, spin-polarised, light settings): 16 to 20 s each on 4 vCPUs (Intel Xeon), summing to 72 s.", "r²SCAN+U+rVV10 relaxation, 3 runs (16 atoms, spin-polarised): from 21 s (18 k-points, 6 steps) to 56 s (84 k-points, 2 steps) on 16 vCPUs (Intel Xeon), summing to 1.7 min.", "r²SCAN+U+rVV10 single point with band energies, 4 runs (16 atoms, spin-polarised): from 17 s (16 k-points, bands at 13 k-points) to 55 s (84 k-points, bands at 56 k-points) on 16 vCPUs (Intel Xeon), summing to 2.7 min.", "r²SCAN+U+rVV10+SOC single point with band energies, 2 runs (16 atoms, 16 k-points): 28 s (bands at 13 k-points) and 82 s (with a search for the band edges over many further k-points) on 16 vCPUs (Intel Xeon).", "Together these used 2.5 vCPU-hours."]}}